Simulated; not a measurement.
{"fragment": "Me-amd", "formula": "C4H9N2", "abbreviations": {"Me-amd": "N,N'-dimethylacetamidinate, C4H9N2"}, "face": "CoSi₂(110)", "about": "Part of a network of reactions for the thermal atomic layer deposition of CoSi2 on itself. The slab was cut from the crystal at rev-vdW-DF2's lattice (a = 5.349 Å), and is 7.6 Å thick, with its lowest 60% of atoms held and Co and Si outermost. In rev-vdW-DF2 its surface energy is 16% above that of the lowest face that was tried, (111), at chemical potentials midway between those of the film's equilibria with its two neighbouring solids. In rev-vdW-DF2's tests of this slab with Cl, CO and an adatom, a finer k-mesh than the energies' moved an energy of adsorption by up to 0.03 eV (1.8%), a wider cell (where the site was the same) by 0.02 eV (1.3%), and more held layers by 0.03 eV (1.8%), where the percentages are of those energies' mean size.", "method": "Plane-wave PAW DFT. rev-vdW-DF2 made the structures and vibrations, from starts that learned potentials proposed, and r²SCAN+rVV10, optB88-vdW and RPBE are single points on those structures. optB88-vdW is close kin to rev-vdW-DF2, so their agreement shows little, and RPBE has no dispersion, so it binds large fragments too weakly. A star marks what is adsorbed. Each fragment is alone in its cell on a clean face, where a film that grows is crowded and rough. Energies are electronic, with no zero-point energy unless they say so. The slab is Co30Si60, with its lowest 54 atoms held, in a cell of 1.21 nm² by 25 Å, with a dipole correction. Its k-mesh is 2×2 shifted for structures and 3×3 shifted for energies, which are extrapolated from a Gaussian smearing of 0.2 eV. Each energy had a search for lower electronic states. rev-vdW-DF2's also tested for a magnet, and the other methods have spin only where it found one. Free molecules and solids were relaxed in rev-vdW-DF2 too, in cells and meshes of their own, and each method has one cutoff for them and the slab. Atoms count as bonded within 1.22 times the sum of their covalent radii plus 0.1 Å, and hollows of different stacking aren't told apart. Wavenumbers are with the slab held still, so by the reduced mass the stretch of a bond to one of its atoms is too low, by up to about half where that atom is much the lighter.", "search": "The learned potential PET-MAD relaxed 112 starts, which were made by docking it at random sites. It then tried 96 changes to the lowest. Another learned potential relaxed 144 more starts. DFT relaxed 5 of the proposed structures.", "known_errors": ["Against 9 binding energies of H, O and small molecules on Ru, Rh and Ir, derived from measurements, the mean absolute error was 0.33 eV (29% of the mean size) in rev-vdW-DF2, 0.49 (43%) in r²SCAN+rVV10, 0.33 (29%) in optB88-vdW and 0.29 (25%) in RPBE. In rev-vdW-DF2, all of them were too strong. RPBE's error is mostly that of NH₃ and two alkanes, which it binds too weakly or not at all. In rev-vdW-DF2, 7 differences between them of over 0.2 eV (0.61 on average) were 25% off, and 100% had the right sign. So rev-vdW-DF2 missed our pass mark (0.2 eV and 25%, with differences under 50% off and 85% right in sign). Trends between faces are barely tested. No measured case had a halogen, a precursor or a large ligand, or was on Mo or a compound.", "A random 75 early fragments were searched again, about three times as hard and from another seed. In rev-vdW-DF2 that found a state over 0.1 eV lower (3% of a mean formation energy) in 6 of them, by at most 0.8 eV. The larger ones among them had had about 50 to 65 starts on PET-MAD, where later ones have 112."], "formation_energy_eV": {"reaction": "4 CH4(g) + 2 NH3(g) → Me-amd* + 6.5 H2(g)", "rev-vdW-DF2": 2.67, "r²SCAN+rVV10": 3.09, "optB88-vdW": 2.52, "RPBE": 4.65, "range": "2.13 eV, 66% of their mean size (0.57 eV without RPBE)", "signs": "agree"}, "in_rev-vdW-DF2": {"bonded": "N to 1 Co; N to 1 Si", "bonds_to_the_slab_Å": {"N5–Co(s)": [1.95], "N11–Si(s)": [1.83]}, "own_bonds_Å": {"C1–N5": 1.46, "N5–C6": 1.32, "C6–C7": 1.51, "C6–N11": 1.36, "N11–C12": 1.47}, "bader_charge_e": -0.64, "bader_charges_e": {"C1": 0.33, "N5": -1.11, "C6": 1.02, "C7": 0.02, "N11": -1.4, "C12": 0.32}, "work_function_eV": {"clean": 5.09, "with_it": 3.92}, "d_band_centre_of_the_bonded_atoms_when_clean_eV": -1.17, "largest_move_of_a_slab_atom_Å": 0.25, "poses_and_their_eV_above_it_on_the_structures_mesh": [["N to 1 Co; N to 1 Si", 0.0], ["N to 1 Si; N to 1 Co", 0.01], ["N to 1 Co; N to 1 Si", 0.02], ["N to 1 Co and 1 Si (×2); C to 1 Co and 1 Si", 0.52]], "structure_Å": "C1 0.00 0.00 2.96; H2 0.75 -0.81 2.89; H3 -0.96 -0.42 2.61; H4 -0.12 0.30 4.01; N5 0.37 1.12 2.09; C6 0.87 2.21 2.62; C7 1.21 2.32 4.09; H8 0.32 2.58 4.68; H9 1.97 3.08 4.26; H10 1.60 1.36 4.46; N11 1.10 3.29 1.82; C12 1.46 4.57 2.42; H13 2.50 4.57 2.81; H14 1.40 5.35 1.66; H15 0.77 4.85 3.23; Co(s) 0.13 0.90 0.16; Si(s) 0.63 3.16 0.05"}, "run_times": ["a search for a fragment's poses with the learned potential PET-MAD (105 atoms): 1,329 s on 16 vCPUs (Intel Xeon).", "relaxations with a learned potential, and not DFT (105 atoms): 29 s on one shared H100.", "rev-vdW-DF2 relaxation of a slab, 6 runs (90 to 105 atoms): 25 to 422 s each on 16 vCPUs (AMD EPYC, Intel Xeon).", "rev-vdW-DF2 single point on a slab, with a search for lower electronic states, 3 runs (90 to 105 atoms): 59 to 779 s each on 16 vCPUs (AMD EPYC, Intel Xeon).", "r²SCAN+rVV10 single point on a slab, with a search for lower electronic states, 2 runs (90 to 105 atoms): 132 to 161 s each on 16 vCPUs (AMD EPYC).", "optB88-vdW single point on a slab, with a search for lower electronic states, 2 runs (90 to 105 atoms): 139 to 154 s each on 16 vCPUs (Intel Xeon).", "RPBE single point on a slab, with a search for lower electronic states, 2 runs (90 to 105 atoms): 38 to 59 s each on 16 vCPUs (AMD EPYC, Intel Xeon).", "rev-vdW-DF2 force constants of an adsorbate by finite differences in the DFT code, 3 runs (105 atoms): 389 to 960 s each on 16 vCPUs (AMD EPYC, Intel Xeon)."]}